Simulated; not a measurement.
{"formula": "La2Hf2O7", "space_group": "Fd-3m", "property": "dielectric response", "method": {"name": "r²SCAN perturbation theory, at 0 K", "program": "dft", "known_error": "In our tests against measurements, in r²SCAN, electronic permittivities under 5, in transition metals' compounds, were typically 10% off (4 crystals), and static ones from 20 to 40 were 16% off (20, mostly measured at room temperature)."}, "notes": ["The indices and the reflectance, at normal incidence, hold well below the gap and above the vibrations, and the polarisability is by Clausius and Mossotti's relation.", "Tensors have x along a and y in the plane of a and b, and a Born tensor is that of the atom at its site's listed position, with a row for each direction of the field. An element's sites are numbered in the structure's order.", "The listed frequencies are harmonic, at Γ and transverse, with each degenerate set given once. Stability away from Γ wasn't calculated.", "The values leave out spin–orbit coupling.", "The remaining notes are on the crystal's structure and ground state.", "The gap in r²SCAN is typically 20 to 30% too narrow, by our tests."], "caution": "The crystal's structure or ground state is in some doubt; see the notes after the results.", "values": {"static_permittivity": 26.9, "electronic_permittivity": 4.31, "ionic_permittivity": 22.6, "refractive_index": 2.08, "principal_refractive_indices": [2.075, 2.075, 2.075], "birefringence": 0.0, "reflectance_below_the_gap": 0.122, "electronic_polarisability_Å3_per_formula_unit": 19.6, "static_permittivity_tensor": [[26.9, 0, 0], [0, 26.9, 0], [0, 0, 26.9]], "electronic_permittivity_tensor": [[4.31, 0, 0], [0, 4.31, 0], [0, 0, 4.31]], "born_charges_e": [{"site": "La", "mean": 4.11, "tensor": [[4.11, 0.18, 0.18], [0.18, 4.11, 0.18], [0.18, 0.18, 4.11]]}, {"site": "Hf", "mean": 5.41, "tensor": [[5.41, -0.34, -0.34], [-0.34, 5.41, -0.34], [-0.34, -0.34, 5.41]]}, {"site": "O1", "mean": -2.81}, {"site": "O2", "mean": -2.71, "tensor": [[-2.42, 0, 0], [0, -2.85, -0.91], [0, -0.91, -2.85]]}], "infrared_active_frequencies_cm-1": [86, 134, 167, 238, 289, 354, 495], "permittivity_that_each_adds": [1.9, 4.11, 6.15, 0.17, 9.23, 0.14, 0.88], "other_optical_frequencies_cm-1": [51, 88, 104, 132, 204, 245, 264, 277, 301, 315, 318, 362, 391, 491, 514, 563, 578, 756], "highest_polar_longitudinal_frequency_cm-1": 646}, "measured": ["Measured: highest zone-centre phonon 755 cm⁻¹ (pyrochlore, powder, highest Raman-active mode, F2g, Raman spectroscopy).", "Measured on La2Hf2O7 (pyrochlore, Fd-3m): static permittivity 22 (298 K, approximate, 25 nm epitaxial film on Si(001), high frequency, C-V accumulation capacitance)."], "structure": {"origin_choice": 2, "cell": {"a": 10.774}, "sites": [["La", "16c", 0, 0, 0], ["Hf", "16d", 0.5, 0.5, 0.5], ["O", "8a", 0.125, 0.125, 0.125], ["O", "48f", 0.4201, 0.125, 0.125]], "relaxed_in": "r²SCAN", "starting_structure": "a calculated one from the Materials Project"}, "ground_state": {"method": "r²SCAN", "program": "dft", "energy_above_hull_meV_per_atom": 0, "magnetic_order": "none"}, "notes_on_the_results": {"notes": ["Of the 22.6 that the ions add to the mean permittivity, 9.23 comes from the vibration at 289 cm⁻¹ (kinetic energy 55% O, 33% Hf and 12% La), 6.15 from that at 167 cm⁻¹ (60% Hf, 29% O and 11% La) and 4.11 from that at 134 cm⁻¹ (84% La and 10% O). The lowest vibration that adds 0.1 or more is at 86 cm⁻¹ (48% Hf and 47% La), and adds 1.90. The polar vibrations' mean frequency, weighted by what each adds and taken over inverse squares, is 165 cm⁻¹.", "The lowest optical vibration's kinetic energy is 98% La, and the highest one's 100% O.", "The structure's symmetry forbids piezoelectricity.", "The remaining notes are on the crystal's structure and ground state.", "Learned potentials relaxed some other structures of this formula and put them higher, and DFT didn't calculate them, so one may still be lower."]}, "run_times": {"this_property": ["r²SCAN DFPT Γ-point phonons, permittivity and Born charges with their ground state (22 atoms, 3×3×3 k-mesh, 4×4×4 k-mesh for the field's response in a reduced basis): 6.3 min on 16 vCPUs (AMD EPYC)."]}}